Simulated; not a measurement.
{"formula": "Cu2MgO4", "space_group": "Pbcm", "property": "effective masses", "method": {"name": "r²SCAN without spin–orbit coupling or phonons, as the bare bands' conductivity masses, averaged over each edge's carriers at 300 K", "program": "The DFT code and BoltzTraP2 26.3.1"}, "notes": ["A carrier's mass is the harmonic mean over directions.", "The distance to the next band is the least at one k-point, among the states within 0.1 eV of the edge.", "Coordinates of k are in the reciprocal axes of the conventional cell.", "The remaining notes are on the crystal's structure and ground state.", "In our tests on oxides and fluorides of Cu or Ag that is beyond divalent, the gap in r²SCAN was typically 45 to 65% narrower than HSE06's, which may itself be too wide."], "caution": "Some of these results are doubtful; see the notes after them.", "values": {"electron_mass_mₑ": 1.0, "electron_masses_by_direction_mₑ": {"along c": 0.42, "along b": 1.8, "along a": 14}, "electron_density_of_states_mass_mₑ": 3.1, "effective_density_of_conduction_states_at_300_K_per_cm3": 1.3e+20, "conduction_bottom_at": "near k = (0.33, 0, 0)", "distance_to_the_next_conduction_band_eV": 0.28, "hole_mass_mₑ": 3.6, "hole_masses_by_direction_mₑ": {"along a": 2.1, "along c": 3.1, "along b": 22}, "hole_density_of_states_mass_mₑ": 11, "effective_density_of_valence_states_at_300_K_per_cm3": 8.9e+20, "valence_top_at": "near k = (0, 0.4, 0.4)", "distance_to_the_next_valence_band_eV": 0.0}, "structure": {"cell": {"a": 3.053, "b": 9.854, "c": 9.059}, "sites": [["Cu", "8e", 0.1494, 0.1148, 0.0696], ["Mg", "4d", 0.3808, 0.8479, 0.25], ["O", "4c", 0.4978, 0.25, 0], ["O", "4d", 0.1237, 0.2005, 0.25], ["O", "8e", 0.1301, 0.0447, 0.6168]], "relaxed_in": "r²SCAN", "starting_structure": "a calculated one from the Materials Project"}, "ground_state": {"method": "r²SCAN", "program": "dft", "energy_above_hull_meV_per_atom": 12, "magnetic_order": "none"}, "notes_on_the_results": {"notes": ["HSE06 puts the valence top at Γ, so the holes' masses may differ from these.", "The gap of these bands, 0.69 eV, is well under HSE06's with spin–orbit coupling, 1.93, but HSE06 can overstate the gaps of such compounds, so either may be the nearer."], "on_the_method": {"known_error": "We have no test on bands as narrow as its holes', whose masses depend strongly on the functional, and whose real carriers often hop as small polarons."}}, "run_times": {"this_property": ["r²SCAN single point with band energies, 6 runs (28 atoms, 90 k-points): from 15 s (bands at 44 k-points) to 48 s (bands at 255 k-points) on 16 vCPUs (AMD EPYC), summing to 3.6 min.", "r²SCAN single point with band energies (28 atoms, 90 k-points, bands at 1 k-point): 18 s on 4 vCPUs (AMD EPYC).", "BoltzTraP2, band interpolation and Boltzmann transport (28 atoms, 14 bands, 763 irreducible k-points): 28 s on 4 vCPUs (Intel Xeon).", "Together these used 61 vCPU-minutes."]}}